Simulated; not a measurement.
{"formula": "BaZnOS", "space_group": "Cmcm", "property": "relaxed structure and ground state", "method": {"name": "optB86b-vdW", "program": "VASP 6.6.1", "in_general": "The crystal is relaxed with density functional theory in VASP, a plane-wave PAW code, using optB86b-vdW, a nonlocal van der Waals functional, with spin. DFT starts from a learned potential's guess (PET-MAD or PET-OMat) where that lies near the starting structure, and from the starting structure too where the guess goes far. A few collinear magnetic orders are tried wherever a moment survives, and the relaxation keeps the starting symmetry unless such an order lowers it. All this is at 0 K, for perfectly ordered crystals, without zero-point energy, spin–orbit coupling or a Hubbard U. VASP gives the energies, forces and stresses, and our own optimiser moves the atoms and the cell, with the stress corrected for the finite cutoff."}, "values": {"volume_Å3_per_atom": 19.28, "density_g_per_cm3": 5.4, "formation_energy_eV_per_atom": -1.959, "band_gap_eV": 2.3, "least_direct_gap_eV": 2.37, "magnetic_order": "none"}, "structure": {"cell": {"a": 3.941, "b": 12.853, "c": 6.091}, "sites": [["Ba", "4c", 0, 0.394, 0.25], ["Zn", "4c", 0, 0.1, 0.25], ["O", "4a", 0, 0, 0], ["S", "4c", 0, 0.6956, 0.25]], "relaxed_in": "optB86b-vdW", "starting_structure": "a measured one from the Crystallography Open Database", "before_relaxation": {"space_group": "Cmcm", "cell": {"a": 3.962, "b": 12.854, "c": 6.117}, "sites": [["Ba", "4c", 0, 0.3921, 0.25], ["Zn", "4c", 0, 0.0978, 0.25], ["O", "4a", 0, 0, 0], ["S", "4c", 0, 0.6939, 0.25]]}}, "measured": ["Measured at 240 K: a = 3.962 Å, b = 12.854 Å and c = 6.117 Å (Broadley et al., Inorganic Chemistry, 2005; COD 4310117). The relaxed volume is 1.0% smaller. In the measured cell, the relaxed fractional coordinates put every atom within 0.03 Å of its measured place."], "notes_on_the_results": {"notes": ["Relaxed BaZnOS: space group Cmcm, 8 atoms in the primitive cell, 19.28 Å³ per atom, 5.40 g/cm³", "Neighbours: Ba has 4 O at 2.84 Å and 4 S (2 at 3.22 and 2 at 3.26 Å) [1 more S at 3.88 Å]. Zn has 2 O at 1.99 Å (100° apart) and 2 S at 2.32 Å [ZnO₂S₂ tetrahedron, angles 100 to 116°]. O has 2 Zn at 1.99 Å (180° apart) and 4 Ba at 2.84 Å. S has 2 Zn at 2.32 Å (116° apart) and 4 Ba (2 at 3.22 and 2 at 3.26 Å). The shortest Ba–Zn distance is 3.30 Å, Ba–Ba 3.94 Å and Zn–Zn 3.94 Å.", "Formation energy: −1.959 eV per atom, from bcc Ba (space group Im-3m), hcp Zn (space group P6_3/mmc), O₂ molecules and orthorhombic S₈ (space group Fddd).", "Magnetism: no moments survive from a start with parallel spins.", "Band gap (optB86b-vdW): 2.30 eV, indirect, from Γ to the zone-boundary point k = (0, 1, 0). The least direct gap is 2.37 eV, at Γ. Here k is in the reciprocal axes of the conventional cell."]}, "run_times": {"this_calculation": ["VASP, optB86b-vdW single point, 2 runs (8 atoms): 29 s (36 k-points, spin-polarised, light settings) and 61 s (144 k-points) on 16 vCPUs.", "The learned potential PET-OMat, finite-difference Hessian to precondition DFT's relaxation (8 atoms): 11 s on 4 vCPUs (AMD EPYC).", "VASP, optB86b-vdW relaxation (8 atoms, 36 k-points, 4 steps): 2.0 min on 16 vCPUs (AMD EPYC).", "VASP, optB86b-vdW single point with band energies (8 atoms, 60 k-points, bands at 91 k-points): 1.7 min on 16 vCPUs (AMD EPYC).", "Together these used 84 vCPU-minutes."]}}